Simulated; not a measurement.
{"fragment": "CH3CCCCH2", "formula": "C5H5", "face": "RhAl(110)", "about": "Part of a network of reactions for the thermal atomic layer deposition of RhAl on itself. The slab was cut from the crystal at rev-vdW-DF2's lattice (a = 2.990 Å), and is 6.4 Å thick, with its lowest 50% of atoms held and Al and Rh outermost. In rev-vdW-DF2 it had the lowest surface energy of 8 endings of 5 low-index faces that aren't polar, each in its smallest cell, at chemical potentials midway between those of the film's equilibria with its two neighbouring solids. In rev-vdW-DF2's tests of this slab with Cl, CO and an adatom, a finer k-mesh than the energies' moved an energy of adsorption by up to 0.04 eV (2.3%), a wider cell (where the site was the same) by 0.009 eV (0.5%), and more held layers by 0.06 eV (3.7%), where the percentages are of those energies' mean size.", "method": "Plane-wave PAW DFT. rev-vdW-DF2 made the structures and vibrations, from starts that learned potentials proposed, and r²SCAN+rVV10, optB88-vdW and RPBE are single points on those structures. optB88-vdW is close kin to rev-vdW-DF2, so their agreement shows little, and RPBE has no dispersion, so it binds large fragments too weakly. A star marks what is adsorbed. Each fragment is alone in its cell on a clean face, where a film that grows is crowded and rough. Energies are electronic, with no zero-point energy unless they say so. The slab is Al32Rh32, with its lowest 32 atoms held, in a cell of 1.01 nm² by 22.5 Å, with a dipole correction. Its k-mesh is 2×2 shifted for structures and 3×3 for energies, which are extrapolated from a Gaussian smearing of 0.2 eV. Each energy had a search for lower electronic states. rev-vdW-DF2's also tested for a magnet, and the other methods have spin only where it found one. Free molecules and solids were relaxed in rev-vdW-DF2 too, in cells and meshes of their own, and each method has one cutoff for them and the slab. Atoms count as bonded within 1.22 times the sum of their covalent radii plus 0.1 Å, and hollows of different stacking aren't told apart. Wavenumbers are with the slab held still, so by the reduced mass the stretch of a bond to one of its atoms is too low, by up to about half where that atom is much the lighter.", "search": "The learned potential PET-MAD relaxed 112 starts, which were made by docking it at random sites. It then tried 96 changes to the lowest. Another learned potential relaxed 144 more starts. DFT relaxed 5 of the proposed structures.", "known_errors": ["Against 9 binding energies of H, O and small molecules on Ru, Rh and Ir, derived from measurements, the mean absolute error was 0.33 eV (29% of the mean size) in rev-vdW-DF2, 0.49 (43%) in r²SCAN+rVV10, 0.33 (29%) in optB88-vdW and 0.29 (25%) in RPBE. In rev-vdW-DF2, all of them were too strong. RPBE's error is mostly that of NH₃ and two alkanes, which it binds too weakly or not at all. In rev-vdW-DF2, 7 differences between them of over 0.2 eV (0.61 on average) were 25% off, and 100% had the right sign. So rev-vdW-DF2 missed our pass mark (0.2 eV and 25%, with differences under 50% off and 85% right in sign). Trends between faces are barely tested. No measured case had a halogen, a precursor or a large ligand, or was on Mo or a compound.", "A random 75 early fragments were searched again, about three times as hard and from another seed. In rev-vdW-DF2 that found a state over 0.1 eV lower (3% of a mean formation energy) in 6 of them, by at most 0.8 eV. The larger ones among them had had about 50 to 65 starts on PET-MAD, where later ones have 112."], "formation_energy_eV": {"reaction": "5 CH4(g) → CH3CCCCH2* + 7.5 H2(g)", "rev-vdW-DF2": 5.83, "r²SCAN+rVV10": 6.42, "optB88-vdW": 5.86, "RPBE": 7.27, "range": "1.44 eV, 23% of their mean size (0.59 eV without RPBE)", "signs": "agree"}, "in_rev-vdW-DF2": {"bonded": "C to 1 Rh; C to 2 Al and 1 Rh (×2)", "bonds_to_the_slab_Å": {"C4–Rh(s)": [2.1], "C5–Rh(s)": [2.07], "C5–Al(s)": [2.29, 2.29], "C6–Rh(s)": [2.15], "C6–Al(s)": [2.33, 2.33]}, "own_bonds_Å": {"C1–C4": 1.33, "C4–C5": 1.38, "C5–C6": 1.39, "C6–C7": 1.51}, "bader_charge_e": -1.02, "bader_charges_e": {"C1": 0.01, "C4": -0.18, "C5": -0.6, "C6": -0.43, "C7": 0.04}, "work_function_eV": {"clean": 5.05, "with_it": 4.41}, "d_band_centre_of_the_bonded_atoms_when_clean_eV": -1.61, "largest_move_of_a_slab_atom_Å": 0.12, "wavenumbers_cm-1": "75 82 102 143 198 238 277 306 355 403 405 641 662 770 844 980 995 1029 1049 1330 1359 1409 1418 1452 1706 2927 2998 3008 3016 3105", "poses_and_their_eV_above_it_on_the_structures_mesh": [["C to 1 Rh; C to 2 Al and 1 Rh (×2)", 0.0], ["C to 1 Rh; C to 1 Al and 1 Rh (×2)", 0.27], ["C to 1 Rh (×3); C to 1 Al and 1 Rh", 0.27], ["C to 1 Rh; C to 2 Rh; C to 2 Al and 1 Rh (×2)", 0.33], ["C to 1 Rh; C to 1 Al and 1 Rh (×2); C to 2 Al", 0.44]], "structure_Å": "C1 0.00 0.00 3.15; H2 -0.89 0.63 3.19; H3 0.44 -0.31 4.11; C4 0.55 -0.39 2.00; C5 1.57 -1.12 1.42; C6 2.70 -1.92 1.51; C7 3.22 -2.28 2.88; H8 4.23 -1.88 3.02; H9 3.29 -3.37 2.99; H10 2.57 -1.88 3.68; Rh(s) 0.41 -0.30 -0.09; Al(s) 1.25 -2.82 -0.07; Al(s) 3.07 -0.25 -0.07; Rh(s) 3.85 -2.73 -0.12"}, "run_times": ["a search for a fragment's poses with the learned potential PET-MAD (74 atoms): 368 s on 16 vCPUs (AMD EPYC).", "relaxations with a learned potential, and not DFT (74 atoms): 16 s on one shared H100.", "rev-vdW-DF2 relaxation of a slab, 6 runs (64 to 74 atoms): 21 to 126 s each on 16 vCPUs (AMD EPYC).", "rev-vdW-DF2 single point on a slab, with a search for lower electronic states, 3 runs (64 to 74 atoms): 12 to 261 s each on 16 vCPUs (AMD EPYC).", "r²SCAN+rVV10 single point on a slab, with a search for lower electronic states, 2 runs (64 to 74 atoms): 55 to 85 s each on 16 vCPUs (AMD EPYC).", "optB88-vdW single point on a slab, with a search for lower electronic states, 2 runs (64 to 74 atoms): 19 to 53 s each on 16 vCPUs (AMD EPYC).", "RPBE single point on a slab, with a search for lower electronic states, 2 runs (64 to 74 atoms): 16 to 66 s each on 16 vCPUs (AMD EPYC, Intel Xeon).", "rev-vdW-DF2 force constants of an adsorbate by finite differences in the DFT code, 2 runs (74 atoms): 237 to 409 s each on 16 vCPUs (AMD EPYC)."]}